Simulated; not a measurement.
{"material": "amorphous SiO₂/largely crystalline HfO₂ with an oxide layer of 50% Mo and 50% Y", "family": "dipole layers between amorphous silica and largely crystalline hafnia", "design": {"dopant": "Y", "codopant": "Mo", "share": 50}, "added_cations_1e14_per_cm2": {"Mo": 3.63, "Y": 3.63}, "method": "Learned potentials made this structure. NEP89 quenched the two films, and PET-MAD relaxed them, and then, with every mass set to 25 u, melted the middle of the stack at 5000 K, held it at 3200 K for 4.5 ps, cooled it to 1400 K in 9 ps and then to 100 K, and relaxed it. r²SCAN at 500 eV (PAW, Γ point, dipole correction) then relaxed it for up to 12 steps, towards 0.12 eV/Å. Atoms tagged 0 stayed where the potentials put them, and those tagged 2 moved as one body. The undoped stacks' and crystalline oxides' values were calculated beforehand in the DFT code, with the same PAW files. A threshold shift is the vacuum step of a blank, which is the same stack with a layer of HfO₂, less this stack's.", "check_against_measurements": "This method missed its check: for six elements, differences between mean shifts were 0.32 V off, where 0.25 was allowed and predicting no change gives 0.44. That supports a large change's direction, and not its size. The other quantities are unchecked. No measured shift was compared for Mo. Measured with Y alone, in other stacks: −0.14 V for 0.1 nm of its oxide, and −0.22 V for 0.7 nm (Zheng et al., IEEE Transactions on Electron Devices, 2022).", "limits": "There is no silicon channel, gate metal or fixed charge, and the layer was put at the interface by hand. The potentials have no explicit long-range electrostatics. PET-MAD's energies favour large dipoles more than r²SCAN's do, so it probably exaggerates differences between layers. The slab's free faces can set its gap. The melt's height is fixed by an assumed volume for each oxide, which the added thickness mostly repeats.", "note": "This is one small glass. Its step scatters from glass to glass by 0.6 to 1.2 V, depending on the layer, so only the mean of many is a prediction. A state's shares are as the DFT code divides it among the atoms, and another division would give other shares.", "zero_of_the_shifts": "The blank only adds HfO₂ to HfO₂, which should shift nothing, yet its vacuum step lies 0.26 ± 0.05 V from that of the stack with no layer, for an unknown cause. So the zero of these shifts is unsure by about that much, and those from the blank were mostly more negative than the measured ones. This layer's mean shift is negative from the blank and positive from the stack with no layer, so the calculation doesn't show which way it moves a threshold.", "threshold_shift_of_all_cells_V": {"mean": -0.226, "standard_error": 0.074, "cells": 128, "mean_from_the_stack_with_no_layer": 0.039}, "r2SCAN": {"vacuum_step_hafnia_less_silica_eV": -0.818, "slab_gap_eV": 2.253, "highest_filled_state_shares": {"O": 0.95, "Si": 0.0, "Hf": 0.05, "Mo": 0.0, "Y": 0.0}, "lowest_empty_state_shares": {"O": 0.39, "Si": 0.01, "Hf": 0.0, "Mo": 0.59, "Y": 0.01}, "threshold_shift_V": -0.885, "largest_force_left_eV_per_angstrom": 2.032, "dopants": {"Mo": {"effective_coordination_number": 4.22, "oxygen_bond_angstrom": 1.813, "share_of_its_oxygens_on_Si": 0.18, "share_of_its_oxygens_on_Hf": 0.18}, "Y": {"effective_coordination_number": 5.56, "oxygen_bond_angstrom": 2.286, "share_of_its_oxygens_on_Si": 0.32, "share_of_its_oxygens_on_Hf": 0.27}}, "Si_O_Si_bridges": 44, "oxygens_on_one_Si": 8, "O_O_bonds": 0}, "structure_from_the_learned_potentials": {"cell_angstrom": [10.5, 10.5, 30.0], "elements": "O O O O O Si Si Si Si O Si Si O O O O O O O O Si Si O O Si Si O O O O Si O O Si Si O O Si O O Si Si Si Si O Si O O O O O O Si Si O O O Si O O O O O Si O O O O O Si O O Hf O Hf Hf Hf Hf O O O O O O O O O O O Hf O O O O O O O O O O O O O O Hf Hf Hf O O O O O Hf Hf Hf O O O O O Hf Hf Hf Hf Hf Hf O Hf O Hf Hf O O O O O Hf Hf O O Hf O O O O O Mo O O O Y O O Mo Y O O O Y O O Mo O O Mo Y O O O O", "tags": "01101001111001001110010101100011110000111111101110000111000000000011100122111121112121122122212112121221121221212121121212212222112211112122211211111111111111111111111111", "positions_angstrom": [[1.5, 6.109, 8.619], [7.773, 7.713, 14.155], [9.438, 5.69, 14.792], [9.453, 1.032, 5.292], [10.174, 7.424, 12.766], [4.208, 8.184, 6.297], [9.647, 2.476, 6.087], [0.499, 8.374, 11.737], [8.934, 6.734, 13.64], [3.825, 9.518, 10.617], [7.113, 4.213, 9.558], [3.072, 6.487, 8.486], [7.533, 4.379, 7.988], [9.424, 6.238, 9.78], [8.498, 3.562, 5.674], [2.8, 2.696, 7.611], [2.232, 1.627, 9.862], [3.004, 0.991, 12.252], [6.615, 4.545, 14.612], [9.347, 2.106, 7.65], [7.524, 4.675, 6.402], [9.297, 5.291, 11.084], [7.769, 8.031, 7.731], [8.628, 10.252, 14.979], [6.704, 9.218, 7.761], [0.155, 6.957, 8.999], [4.256, 2.636, 13.993], [3.265, 4.152, 5.527], [8.193, 6.123, 6.018], [9.105, 8.671, 5.491], [1.104, 4.264, 12.796], [2.228, 3.391, 11.981], [9.306, 0.466, 9.75], [6.806, 1.936, 11.382], [9.963, 10.041, 5.804], [0.976, 9.902, 5.284], [5.645, 8.907, 6.576], [2.952, 1.328, 8.476], [5.846, 0.622, 11.125], [0.384, 1.676, 11.593], [4.906, 6.064, 10.955], [3.676, 8.597, 11.944], [9.672, 0.667, 11.295], [1.968, 1.917, 11.414], [10.199, 9.78, 11.917], [2.338, 2.895, 6.055], [8.314, 1.366, 11.875], [3.651, 6.393, 9.991], [6.166, 5.482, 10.057], [3.351, 7.867, 7.65], [0.69, 3.065, 5.922], [9.98, 10.101, 7.426], [4.397, 5.188, 6.165], [5.047, 10.32, 9.931], [5.97, 9.2, 9.212], [8.403, 5.673, 12.42], [5.934, 4.643, 5.962], [2.359, 10.478, 5.899], [3.961, 5.355, 7.734], [3.424, 9.337, 5.477], [2.252, 0.192, 7.531], [2.692, 1.472, 5.305], [4.458, 0.77, 8.74], [8.807, 7.499, 6.624], [10.143, 7.243, 7.487], [4.354, 6.725, 5.55], [0.525, 8.095, 10.11], [8.456, 4.065, 10.472], [6.514, 2.741, 9.957], [9.003, 0.622, 8.207], [7.481, 0.161, 7.778], [2.084, 8.31, 12.138], [3.928, 5.0, 24.287], [5.078, 3.249, 24.712], [8.015, 8.544, 20.56], [5.426, 3.329, 19.528], [0.157, 6.775, 19.489], [0.094, 10.198, 19.322], [10.328, 3.259, 24.716], [1.542, 10.23, 21.056], [1.4, 8.5, 19.127], [9.301, 3.258, 20.682], [2.636, 3.256, 24.663], [1.507, 1.269, 19.066], [5.398, 5.0, 22.898], [4.13, 5.174, 14.879], [9.263, 6.733, 20.9], [5.397, 8.502, 22.895], [10.324, 10.258, 24.711], [5.608, 10.371, 18.912], [7.882, 10.256, 24.661], [7.924, 8.506, 22.704], [5.399, 1.503, 22.893], [6.783, 10.268, 20.968], [2.633, 10.253, 24.658], [1.054, 3.211, 17.166], [1.535, 3.203, 20.858], [2.677, 1.508, 22.703], [1.474, 5.141, 19.148], [2.675, 8.507, 22.699], [9.543, 5.078, 18.895], [5.075, 10.252, 24.708], [5.072, 6.75, 24.71], [9.409, 1.496, 18.888], [5.467, 6.645, 19.498], [1.263, 10.258, 23.185], [2.882, 1.51, 20.569], [7.926, 5.004, 22.706], [10.324, 6.755, 24.712], [0.097, 3.418, 13.781], [7.881, 6.759, 24.661], [8.658, 2.287, 15.918], [6.516, 3.252, 23.186], [8.134, 1.535, 20.534], [1.266, 3.259, 23.187], [10.414, 0.029, 17.111], [6.768, 6.764, 21.057], [7.928, 1.508, 22.705], [9.273, 10.268, 20.817], [7.885, 3.256, 24.663], [2.859, 5.004, 20.585], [3.926, 8.501, 24.284], [9.176, 8.505, 24.289], [8.208, 4.962, 20.551], [6.512, 6.752, 23.187], [9.179, 5.005, 24.29], [2.632, 6.757, 24.654], [3.931, 1.502, 24.287], [1.503, 6.784, 21.071], [0.293, 3.338, 19.062], [6.514, 10.254, 23.186], [0.147, 8.507, 22.899], [4.064, 3.244, 20.993], [6.79, 3.275, 21.076], [4.024, 10.189, 20.267], [3.88, 7.835, 18.639], [9.18, 1.508, 24.29], [2.83, 8.512, 20.562], [0.149, 1.511, 22.9], [2.677, 5.002, 22.701], [1.261, 6.756, 23.183], [4.663, 7.908, 15.868], [4.499, 10.269, 17.334], [0.147, 5.006, 22.897], [4.251, 4.982, 19.072], [4.721, 4.927, 12.106], [4.032, 0.733, 13.82], [2.152, 6.632, 16.61], [4.025, 1.952, 18.809], [1.791, 5.293, 13.786], [2.654, 1.107, 17.224], [5.655, 0.488, 14.528], [6.621, 1.651, 19.101], [3.221, 8.014, 16.908], [8.419, 3.456, 13.943], [6.561, 2.876, 12.659], [2.805, 0.727, 15.01], [0.269, 4.895, 11.541], [0.858, 4.899, 15.645], [6.462, 8.449, 19.097], [6.726, 5.004, 19.132], [8.825, 0.593, 16.487], [2.192, 9.373, 16.605], [4.042, 6.799, 20.91], [5.061, 4.276, 13.814], [6.567, 9.088, 15.274], [4.146, 9.409, 13.282], [7.354, 10.289, 17.22], [9.395, 8.448, 19.021], [4.846, 7.438, 11.851]]}, "structure_after_r2SCAN": {"cell_angstrom": [10.5, 10.5, 30.0], "elements": "O O O O O Si Si Si Si O Si Si O O O O O O O O Si Si O O Si Si O O O O Si O O Si Si O O Si O O Si Si Si Si O Si O O O O O O Si Si O O O Si O O O O O Si O O O O O Si O O Hf O Hf Hf Hf Hf O O O O O O O O O O O Hf O O O O O O O O O O O O O O Hf Hf Hf O O O O O Hf Hf Hf O O O O O Hf Hf Hf Hf Hf Hf O Hf O Hf Hf O O O O O Hf Hf O O Hf O O O O O Mo O O O Y O O Mo Y O O O Y O O Mo O O Mo Y O O O O", "tags": "01101001111001001110010101100011110000111111101110000111000000000011100122111121112121122122212112121221121221212121121212212222112211112122211211111111111111111111111111", "positions_angstrom": [[1.5, 6.109, 8.619], [7.707, 7.553, 13.926], [9.427, 5.633, 14.765], [9.453, 1.032, 5.292], [10.214, 7.368, 12.747], [4.208, 8.184, 6.297], [9.647, 2.476, 6.087], [0.53, 8.352, 11.75], [8.964, 6.648, 13.564], [3.795, 9.495, 10.528], [7.138, 4.206, 9.557], [3.072, 6.487, 8.486], [7.533, 4.379, 7.988], [9.429, 6.234, 9.754], [8.498, 3.562, 5.674], [2.8, 2.696, 7.611], [2.165, 1.558, 9.824], [2.674, 0.697, 12.213], [6.609, 4.755, 14.413], [9.347, 2.106, 7.65], [7.524, 4.675, 6.402], [9.377, 5.222, 11.009], [7.769, 8.031, 7.731], [7.911, 10.282, 14.408], [6.704, 9.218, 7.761], [0.162, 6.966, 8.998], [4.324, 2.546, 13.238], [3.265, 4.152, 5.527], [8.193, 6.123, 6.018], [9.105, 8.671, 5.491], [1.116, 4.186, 12.698], [2.198, 3.253, 11.898], [9.234, 0.359, 9.742], [6.777, 1.928, 11.356], [9.963, 10.041, 5.804], [0.976, 9.902, 5.284], [5.645, 8.907, 6.576], [2.952, 1.328, 8.476], [5.763, 0.652, 11.131], [0.236, 1.685, 11.475], [4.949, 6.154, 10.93], [3.684, 8.666, 11.907], [9.595, 0.591, 11.282], [1.836, 1.787, 11.371], [10.204, 9.751, 11.933], [2.338, 2.895, 6.055], [8.222, 1.271, 11.843], [3.689, 6.442, 9.974], [6.209, 5.479, 10.104], [3.351, 7.867, 7.65], [0.69, 3.065, 5.922], [9.98, 10.101, 7.426], [4.397, 5.188, 6.165], [5.034, 10.314, 9.915], [5.991, 9.208, 9.224], [8.513, 5.54, 12.368], [5.934, 4.643, 5.962], [2.359, 10.478, 5.899], [3.961, 5.355, 7.734], [3.424, 9.337, 5.477], [2.252, 0.192, 7.531], [2.692, 1.472, 5.305], [4.458, 0.77, 8.74], [8.807, 7.499, 6.624], [10.143, 7.243, 7.487], [4.354, 6.725, 5.55], [0.545, 8.09, 10.116], [8.524, 4.007, 10.388], [6.508, 2.746, 9.944], [9.003, 0.622, 8.207], [7.481, 0.161, 7.778], [2.124, 8.274, 12.142], [2.777, 4.628, 23.604], [3.927, 2.877, 24.029], [6.947, 8.128, 19.91], [4.238, 2.95, 18.814], [-0.972, 6.42, 18.777], [-0.99, 9.809, 18.756], [9.177, 2.887, 24.033], [0.387, 9.808, 20.387], [0.346, 8.165, 18.39], [8.145, 2.819, 19.951], [1.485, 2.885, 23.979], [0.24, 1.011, 18.59], [4.248, 4.629, 22.215], [4.044, 4.559, 14.991], [8.135, 6.352, 20.208], [4.247, 8.13, 22.212], [9.174, 9.886, 24.028], [4.449, 9.849, 18.476], [6.732, 9.884, 23.978], [6.774, 8.134, 22.021], [4.248, 1.132, 22.21], [5.617, 9.862, 20.321], [1.482, 9.882, 23.975], [0.086, 2.746, 16.611], [0.378, 2.986, 20.197], [1.526, 1.137, 22.02], [0.393, 4.821, 18.275], [1.525, 8.136, 22.016], [8.427, 4.699, 18.283], [3.924, 9.881, 24.025], [3.922, 6.379, 24.027], [8.19, 1.013, 18.151], [4.336, 6.285, 18.809], [0.113, 9.887, 22.502], [1.753, 1.207, 19.917], [6.776, 4.633, 22.023], [9.173, 6.383, 24.029], [0.022, 3.359, 13.6], [6.731, 6.387, 23.978], [7.869, 2.14, 15.656], [5.366, 2.881, 22.503], [6.942, 1.136, 19.842], [0.116, 2.887, 22.504], [9.662, -0.288, 16.553], [5.631, 6.361, 20.373], [6.777, 1.136, 22.022], [8.104, 9.9, 20.176], [6.734, 2.884, 23.98], [1.722, 4.677, 19.878], [2.775, 8.13, 23.601], [8.025, 8.134, 23.606], [7.045, 4.57, 19.864], [5.362, 6.381, 22.504], [8.028, 4.633, 23.607], [1.481, 6.386, 23.971], [2.78, 1.13, 23.604], [0.362, 6.399, 20.34], [-0.816, 2.992, 18.446], [5.364, 9.882, 22.503], [-1.003, 8.136, 22.216], [2.936, 2.929, 20.332], [5.639, 2.88, 20.365], [2.889, 9.93, 19.782], [2.998, 7.793, 18.145], [8.029, 1.136, 23.607], [1.73, 8.149, 19.869], [-1.002, 1.14, 22.216], [1.526, 4.631, 22.018], [0.111, 6.385, 22.5], [4.215, 7.778, 15.394], [3.214, 9.904, 16.92], [-1.003, 4.635, 22.214], [3.104, 4.638, 18.363], [4.625, 5.104, 12.132], [3.772, 0.887, 13.803], [1.802, 6.554, 16.251], [2.72, 1.691, 18.148], [1.801, 5.156, 13.736], [1.229, 0.779, 16.595], [5.183, 0.522, 14.775], [5.373, 1.177, 18.451], [2.651, 8.122, 16.191], [8.409, 3.474, 13.946], [6.621, 2.963, 12.591], [2.49, 1.355, 14.881], [0.376, 4.884, 11.409], [0.802, 4.703, 15.595], [5.496, 8.06, 18.444], [5.588, 4.608, 18.442], [8.005, 0.383, 16.056], [1.534, 9.115, 15.243], [2.909, 6.403, 20.232], [5.116, 4.247, 13.674], [6.08, 8.84, 14.532], [4.247, 9.496, 13.192], [6.62, 9.853, 16.597], [8.336, 8.08, 18.375], [4.927, 7.546, 11.804]]}, "run_times": ["melt and quench of 2 cells with the learned potential PET-MAD, 64 runs (170 atoms): 2,051 to 5,493 s each on 4 vCPUs (AMD EPYC, Intel Xeon).", "r²SCAN relaxation, 128 runs (170 atoms): 131 to 1,350 s each on 16 vCPUs (AMD EPYC, Intel Xeon).", "HSE06 single point, 4 runs (170 atoms): 487 to 845 s each on 16 vCPUs (AMD EPYC, Intel Xeon)."]}